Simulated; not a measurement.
{"formula": "PdAu6Al2", "space_group": "C2/m", "property": "relaxed structure and formation energy", "method": {"name": "r²SCAN", "program": "our DFT code", "known_error": "On alloys and other crystals with few anions or none in our tests, it missed measured formation enthalpies by 0.05 eV per atom and volumes by 1.5% on average. Its competing phases and elements may have used any of our builds. Put on one zero, their energies agreed within 0.13 meV per atom in nine of ten, but about one magnetic run in fifty ended in another state."}, "notes": ["A learned potential took the relaxation's first steps, and DFT finished it. No distortion of lower symmetry was looked for, except any that an order of spins or orbitals brings, so the crystal may be unstable against one.", "The values with spin–orbit coupling rest on a further run, with no atom moved. All the others leave it out. In our tests on six compounds, our DFT code and VASP differed by 0.01 eV per atom on average in the coupling's effect on the formation energy.", "The hull is built from a list of measured and predicted phases of these elements, in the same method. Most of those were relaxed by a learned potential and then loosely by DFT, which in a few left the potential's cell as it was.", "In our tests the cohesive energies of 22 transition metals missed by 0.4 eV per atom on average, and a compound carries its elements' errors in proportion.", "The states at the Fermi level are averaged over about 0.1 eV.", "A label such as Au1 counts that element's sites, in the structure's order.", "The formation energy is relative to fcc Pd (ferromagnetic in r²SCAN, unlike the real metal; the moments lower that metal by about 10 meV per Pd atom), fcc Au and fcc Al."], "structure": {"cell": {"a": 12.595, "b": 3.754, "c": 6.568, "beta": 106.58}, "sites": [["Pd", "2a", 0, 0, 0], ["Au", "4i", 0.0997, 0, 0.6582], ["Au", "4i", 0.2073, 0, 0.3357], ["Au", "4i", 0.3344, 0, 0.0034], ["Al", "4i", 0.4477, 0, 0.6925]], "relaxed_in": "r²SCAN", "before_relaxation": {"source": "a calculated one from the Alexandria database", "space_group": "C2/m", "cell": {"a": 12.911, "b": 3.684, "c": 6.743, "beta": 107.03}, "sites": [["Pd", "2a", 0, 0, 0], ["Au", "4i", 0.1001, 0, 0.6537], ["Au", "4i", 0.2063, 0, 0.3345], ["Au", "4i", 0.3344, 0, 0.0057], ["Al", "4i", 0.4494, 0, 0.6939]]}}, "values": {"formation_energy_eV_per_atom": -0.277, "energy_above_hull_meV_per_atom": 49, "cohesive_energy_eV_per_atom": 3.81, "band_gap_eV": 0.0, "states_at_fermi_level_per_eV_per_atom": 0.26, "unenhanced_sommerfeld_coefficient_mJ_per_K2_per_mol_of_atoms": 0.61, "density_g_per_cm3": 14.98, "volume_Å3_per_atom": 16.54, "magnetic_order": "none", "formation_energy_with_spin_orbit_eV_per_atom": -0.29, "band_gap_with_spin_orbit_eV": 0.0, "states_at_fermi_level_with_spin_orbit_per_eV_per_atom": 0.26, "dimensions_of_bonding": 3, "is_polar": false, "nearest_neighbours_Å": {"Au–Al": 2.68, "Pd–Al": 2.7}, "neighbours": {"Pd": "4 Al at 2.70 Å and 8 Au (4 at 2.81, 2 at 2.87 and 2 at 2.90 Å) [cuboctahedron]", "Au1": "4 Al (2 at 2.74 and 2 at 2.90 Å), 7 Au at 2.77 to 3.17 Å and 1 Pd at 2.87 Å [cuboctahedron]", "Au2": "3 Al (2 at 2.68 and 1 at 3.26 Å), 8 Au at 2.82 to 3.06 Å and 1 Pd at 2.90 Å [cuboctahedron]", "Au3": "2 Al at 2.80 and 2.90 Å, 2 Pd at 2.81 Å and 8 Au at 2.83 to 3.17 Å [cuboctahedron]", "Al": "9 Au (8 at 2.68 to 2.90 and 1 at 3.26 Å), 2 Pd at 2.70 Å and 1 Al at 3.17 Å [cuboctahedron]"}, "shortest_distances_of_other_pairs_Å": {"Pd–Pd": 3.75}, "lowest_mixture_of_other_formulas": [{"formula": "Au4Al", "space_group": "P2_13", "share_of_atoms": 0.556, "formation_energy_eV_per_atom": -0.212, "structure_is_from": "the Materials Project"}, {"formula": "PdAuAl", "space_group": "P-62m", "share_of_atoms": 0.333, "formation_energy_eV_per_atom": -0.622, "structure_is_by_analogy": true}, {"formula": "Au", "share_of_atoms": 0.111}], "energy_above_that_mixture_meV_per_atom": 49}, "notes_on_the_results": {"notes": ["Another structure of this formula, one from Alexandria in space group Fmmm, lies 11 meV per atom below the crystal. That structure has a formation energy of −0.288 eV per atom and 16.6 Å³ per atom, and is listed with 9 atoms in its primitive cell. On its own mesh of k-points, that structure's gap is zero in r²SCAN.", "No lower state came from starting with parallel spins.", "Its electrons could fill whole bands, but these overlap the next by at least 1.94 eV."]}, "run_times": {"relaxation_and_ground_state": ["The learned potential PET-MAD, first guess at the structure, which DFT may not use (9 atoms): 18 s on 4 vCPUs (AMD EPYC).", "Our DFT code, r²SCAN single point, 2 runs (9 atoms): 16 s (240 k-points, light settings) and 18 s (72 k-points, spin-polarised) on 4 vCPUs (Intel Xeon).", "Our DFT code, r²SCAN single point, 3 runs (9 atoms): from 5 s (240 k-points, spin-polarised, light settings) to 14 s (640 k-points) on 16 vCPUs, summing to 25 s.", "Our DFT code, r²SCAN relaxation (9 atoms, 240 k-points, 7 steps): 16 s on 16 vCPUs (Intel Xeon).", "Our DFT code, r²SCAN single point with band energies (9 atoms, 288 k-points, bands at 424 k-points): 16 s on 16 vCPUs (AMD EPYC).", "Our DFT code, r²SCAN single point with density of states (9 atoms, 135 k-points, 1,080-point k-mesh for the density of states): 11 s on 16 vCPUs (Intel Xeon).", "Our DFT code, r²SCAN+SOC single point with density of states (9 atoms, 135 k-points, 1,080-point k-mesh for the density of states): 24 s on 16 vCPUs (AMD EPYC).", "Together these used 28 vCPU-minutes."]}}